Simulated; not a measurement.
{"property": "core-level binding energies and their shifts (XPS)", "surface": "bare Si(100), with buckled dimers (p(2×2))", "species": "Zr(NEtMe)4 (tetrakis(ethylmethylamido)zirconium), adsorbed whole. 2 of its N are each bonded to 1 Si of the surface; its Zr is bonded to 2 Si of the surface.", "structure_from": "r²SCAN+rVV10 in our DFT code relaxed it, after a search with a learned potential. It's the lowest structure found in which the adsorbate stays whole, and its reactions, which may lead lower, weren't searched for. In that functional it lies at -4.31 eV from the clean slab and the free adsorbate.", "series": ["Core levels after adsorption of compounds of Zr on bare Si(100), with buckled dimers (p(2×2)), changing the ligands", "Core levels after adsorption of Zr(NEtMe)4 on the bare (100) faces of group IV, changing the crystal", "Core levels after adsorption of Zr(NEtMe)4 on Si(100), changing how the surface is ended"], "slab": "The slab was cut from the bulk crystal, with 7 atomic layers and an H-capped back. The lowest 2 layers and their H are held. Its pattern was then repeated in a wider cell. Here its cell has 112 Si, 64 H, Zr, 12 C and 4 N in all, on 2.36 nm², which makes 0.42 of the added species per nm². The p(2×2) buckling stands in for the real face's closely related c(4×2).", "definition": "A binding energy is the energy that takes one electron out of that atom's core shell, with the other electrons relaxed and the nuclei held, as in the main line of an X-ray photoelectron spectrum (XPS). It counts from the clean face's vacuum level, with the substrate's own lines held where they are on the clean face, as spectra are aligned in practice. A measured spectrum counts from the sample's Fermi level, and so lies several eV lower, so it's the distances between the lines here, the substrate's included, that compare with one. A shift is this line less the other, so that a positive one is a higher binding energy. Its initial-state part is the change in the depth of the shell's Kohn–Sham level without a hole, and its final-state part is the rest, which is negative where the hole is better screened. Satellites, multiplets and vibrations are left out.", "method": "Plane-wave PAW DFT in VASP 6.6.1, in r²SCAN, HSE06 and PBEsol, all on that one structure, with a cutoff of 450 eV, real-space projectors, Gaussian smearing of 0.05 eV, a shifted 2×2 mesh, and the Coulomb kernel cut off across the vacuum. The PAW files are Si_GW, H, Zr_sv, C and N_GW. Each energy is the difference of two self-consistent total energies, with and without the hole (ΔSCF). The hole is spherical and has no spin, and the rest of the core is frozen. The runs have no spin. The electron leaves the slab. Our own classical correction turns the thin slab, with a hole in every cell, into a thick solid with one hole. It treats the hole as a charge in a layered dielectric (after Komsa and Pasquarello, Phys. Rev. Lett. 110, 095505, 2013), whose permittivity is the slab's own answer to a field in r²SCAN. With a hole the bands' fillings are held, with few or no empty bands, so VASP's warnings of too few bands and of their order are expected. The energy is minimised until a step gains under 3 meV, or for at most 16 steps (twice, if those still gain over 30), in PBEsol from the ground state's orbitals, and then in each other functional from the last one's. That aims at the state which grows out of the ground state, though where the hole pulls an empty level down, electrons can drift into it. HSE06 took one point of that mesh, plus r²SCAN's change from there to the whole mesh. Charges are Bader's, from critic2, and count the hole's own. They're only a rough guide to a shift, since a hole makes its atom's basin swell, and the border between two atoms of one element moves easily. So a species' gain of Bader electrons overstates what the hole draws from the slab, most of all where its atom is bonded to the surface. A bond here is a distance within about 0.4 Å of the sum of two covalent radii.", "scale": "The calculation gives only differences, so each functional is made to match one measured line of each element, which no shift depends on: Zr 3d5/2 at 178.8 eV from the Fermi level in zirconium (as given by the X-Ray Data Booklet), with HSE06 made to match r²SCAN on ZrCl4 gas instead; N 1s at 405.52 eV in NH3 gas (as given by Jana and Herbert, 2023); C 1s at 290.84 eV in CH4 gas (as given by Wang and Chong, 2025); Si 2p3/2 at 107.1 eV in SiH4 gas (our estimate from the 107.3 eV that Ozaki et al., 2016 give for Si 2p, which we take for the doublet's centre). ", "known_errors": "Our lab check was on bare and ended faces of Si, Ge, diamond and SiC, small organic molecules on Si and Ge, and bare III–V faces. r²SCAN missed 31 measured shifts between two lines of one element in one sample by 0.12 eV on average, or 25% of their mean size (HSE06 by 0.12 eV and PBEsol by 0.14 eV), and by 0.6 at most, and had the right sign in 24 of the 25 of 0.2 eV or more. It missed 6 distances between lines of unlike elements by 0.17 eV on average, or 0.06% (HSE06 by 0.16 eV and PBEsol by 0.24 eV), and by 0.3 at most. In a change of those from one species or surface to another it missed by 0.23 eV, or 25% of the changes' mean size. That met our own marks. It had no case like this one, with such a species on this sort of substrate, so these values' errors may be larger. A transition metal's own line in a compound is less sure: r²SCAN missed 6 measured shifts of Ti, Cr, Fe and Co between gases by 0.45 eV on average, or 18% (HSE06 by 0.30 eV). The scale of Zr is set in a metallic crystal, and carries over to other materials less well. On such scales r²SCAN's binding energies of gases were off from measurements by -0.1 to +0.1 eV for Sn, -1.2 to -0.3 eV for Ti, -1.1 to -0.3 eV for Cr, +0.3 to +0.4 eV for Fe and +0.2 to +0.9 eV for Co (at most 0.3%), and no other element was tested. A distance between such a line and another element's has that error too, and shifts between like compounds should be surer. On the molecules by which we chose the PAW files, r²SCAN's shifts differed on average from those of all-electron PySCF, whose whole core relaxes, by 0.05 eV for Zr (2%; 4 molecules; 0.05 eV in the final-state part alone), 0.04 eV for N (1%; 8 molecules; 0.02 eV in the final-state part alone), 0.05 eV for C (1%; 10 molecules; 0.03 eV in the final-state part alone) and 0.18 eV for Si (7%; 6 molecules; 0.11 eV in the final-state part alone). In tests on a few insulators and semiconductors, a line moved by 0.03 eV on average and 0.16 at most with the holes twice as far apart, at the same coverage (21 holes, in PBEsol); by 0.03 eV on average and 0.10 at most with a thicker slab (9 holes, in PBEsol); by 0.01 eV on average and 0.08 at most with a finer k-mesh (15 holes, in PBEsol); by 0.03 eV on average and 0.13 at most with a cutoff of 600 eV and exact projectors (9 holes, in r²SCAN). No shift of a surface species from a free molecule was checked against measurements, and such a one also has the error of the face's vacuum level. The lines are for this coverage, and include the field of the species in the other cells. In three PBEsol tests outside metals, a quarter of the coverage moved a line by 0.14 to 0.37 eV, or 14 to 27% of the species' change to the vacuum level. A line also depends on its structure: bonds 0.02 Å shorter moved one molecule's Hf 4f by 0.22 eV.", "doubts_on_the_structure": ["It counts as whole, but has 1 Zr–N bond stretched by over 18%, and so has gone part of the way to a reaction."], "substrate": {"about": "Its own lines are of a hole on one atom near the clean slab's middle, which is only 4 Å under its outermost atoms, moved by their initial-state shifts to the mean of that element's atoms there.", "binding_energy_eV": {"Si 2p3/2": {"r²SCAN": 104.24, "HSE06": 104.29, "PBEsol": 104.34}}, "standard_deviation_of_those_atoms'_levels_in_r²SCAN_eV": {"Si": 0.17}, "electronic_permittivity_in_the_slab's_middle_in_r²SCAN": 12.7, "change_of_the_vacuum_level_from_the_clean_face's_in_r²SCAN_eV": -1.03}, "lines": [{"line": "Zr 3d5/2", "atom": "Zr1", "which_is": "Zr in Zr(NEtMe)4, bonded to 4 N, and to 2 Si of the surface", "atoms_like_it_with_itself": 1, "bond_lengths_ang": {"N": [2.06, 2.06, 2.43, 2.44], "surface Si": [2.97, 3.21]}, "height_over_the_clean_face's_outermost_heavy_atom_ang": 2.0, "doubt": "Its energy was slow to settle, probably as electrons drifted into a level that the hole pulls down. So every functional's value may include some or all of that transfer, and a measured line may be split, or lie higher. ", "binding_energy_eV": {"r²SCAN": 185.9, "HSE06": 185.89, "PBEsol": 185.53}, "shifts": [{"from": "free Zr(NEtMe)4's Zr bonded to 4 N", "eV": {"r²SCAN": 0.75, "HSE06": 0.74, "PBEsol": 0.66}, "initial-state_part_in_r²SCAN_eV": 2.77, "final-state_part_in_r²SCAN_eV": -2.02}], "in_r²SCAN": {"bader_charge_without_and_with_the_hole_e": [2.25, 1.98], "species'_gain_of_bader_electrons_with_the_hole": 0.67, "correction_for_the_hole's_images_already_included_eV": 1.5}}, {"line": "N 1s", "atom": "N2", "which_is": "N in Zr(NEtMe)4, bonded to 2 C and Zr, and to Si of the surface", "atoms_like_it_with_itself": 2, "bond_lengths_ang": {"C": [1.48, 1.49], "Zr": [2.43], "surface Si": [1.85]}, "height_over_the_clean_face's_outermost_heavy_atom_ang": 1.3, "binding_energy_eV": {"r²SCAN": 404.13, "HSE06": 404.16, "PBEsol": 404.19}, "shifts": [{"from": "free Zr(NEtMe)4's N bonded to 2 C and Zr", "eV": {"r²SCAN": 1.47, "HSE06": 1.48, "PBEsol": 1.35}, "initial-state_part_in_r²SCAN_eV": 2.98, "final-state_part_in_r²SCAN_eV": -1.51}], "in_r²SCAN": {"bader_charge_without_and_with_the_hole_e": [-1.49, -1.32], "species'_gain_of_bader_electrons_with_the_hole": 0.25, "correction_for_the_hole's_images_already_included_eV": 1.48}}, {"line": "C 1s", "atom": "C3", "which_is": "C in Zr(NEtMe)4, bonded to 2 H, N and C", "atoms_like_it_with_itself": 2, "bond_lengths_ang": {"H": [1.09, 1.1], "N": [1.46], "C": [1.53]}, "height_over_the_clean_face's_outermost_heavy_atom_ang": 3.5, "binding_energy_eV": {"r²SCAN": 290.61, "HSE06": 290.59, "PBEsol": 290.59}, "shifts": [{"from": "free Zr(NEtMe)4's C bonded to 2 H, N and C", "eV": {"r²SCAN": -0.16, "HSE06": -0.22, "PBEsol": -0.19}, "initial-state_part_in_r²SCAN_eV": 1.23, "final-state_part_in_r²SCAN_eV": -1.39}], "in_r²SCAN": {"bader_charge_without_and_with_the_hole_e": [0.35, -0.75], "species'_gain_of_bader_electrons_with_the_hole": 0.25, "range_of_the_like_atoms'_initial-state_shifts_from_this_one_eV": [0.0, 0.15], "correction_for_the_hole's_images_already_included_eV": 1.71}}, {"line": "C 1s", "atom": "C4", "which_is": "C in Zr(NEtMe)4, bonded to 2 H, N and C", "atoms_like_it_with_itself": 2, "bond_lengths_ang": {"H": [1.09, 1.1], "N": [1.49], "C": [1.52]}, "height_over_the_clean_face's_outermost_heavy_atom_ang": 1.4, "binding_energy_eV": {"r²SCAN": 290.89, "HSE06": 290.91, "PBEsol": 290.79}, "shifts": [{"from": "free Zr(NEtMe)4's C bonded to 2 H, N and C", "eV": {"r²SCAN": 0.11, "HSE06": 0.08, "PBEsol": -0.01}, "initial-state_part_in_r²SCAN_eV": 1.73, "final-state_part_in_r²SCAN_eV": -1.62}], "in_r²SCAN": {"bader_charge_without_and_with_the_hole_e": [0.35, -0.76], "species'_gain_of_bader_electrons_with_the_hole": 0.2, "range_of_the_like_atoms'_initial-state_shifts_from_this_one_eV": [0.0, 0.07], "correction_for_the_hole's_images_already_included_eV": 1.5}}, {"line": "N 1s", "atom": "N5", "which_is": "N in Zr(NEtMe)4, bonded to 2 C and Zr", "atoms_like_it_with_itself": 2, "bond_lengths_ang": {"C": [1.46, 1.47], "Zr": [2.06]}, "height_over_the_clean_face's_outermost_heavy_atom_ang": 3.3, "binding_energy_eV": {"r²SCAN": 402.86, "HSE06": 402.86, "PBEsol": 403.01}, "shifts": [{"from": "free Zr(NEtMe)4's N bonded to 2 C and Zr", "eV": {"r²SCAN": 0.22, "HSE06": 0.2, "PBEsol": 0.19}, "initial-state_part_in_r²SCAN_eV": 1.76, "final-state_part_in_r²SCAN_eV": -1.54}], "in_r²SCAN": {"bader_charge_without_and_with_the_hole_e": [-1.26, -1.2], "species'_gain_of_bader_electrons_with_the_hole": 0.32, "correction_for_the_hole's_images_already_included_eV": 1.66}}, {"line": "C 1s", "atom": "C6", "which_is": "C in Zr(NEtMe)4, bonded to 3 H and N", "atoms_like_it_with_itself": 4, "bond_lengths_ang": {"H": [1.09, 1.1, 1.1], "N": [1.45]}, "height_over_the_clean_face's_outermost_heavy_atom_ang": 4.8, "binding_energy_eV": {"r²SCAN": 290.89, "HSE06": 290.85, "PBEsol": 290.83}, "shifts": [{"from": "free Zr(NEtMe)4's C bonded to 3 H and N (the mean of 4 such atoms, at 290.77 eV in r²SCAN, which lie from 290.72 to 290.89)", "eV": {"r²SCAN": 0.12, "HSE06": 0.06, "PBEsol": 0.08}, "initial-state_part_in_r²SCAN_eV": 1.26, "final-state_part_in_r²SCAN_eV": -1.14}], "in_r²SCAN": {"bader_charge_without_and_with_the_hole_e": [0.36, -0.79], "species'_gain_of_bader_electrons_with_the_hole": 0.28, "range_of_the_like_atoms'_initial-state_shifts_from_this_one_eV": [-0.28, 0.24], "correction_for_the_hole's_images_already_included_eV": 1.81}}, {"line": "C 1s", "atom": "C7", "which_is": "C in Zr(NEtMe)4, bonded to 3 H and C", "atoms_like_it_with_itself": 4, "bond_lengths_ang": {"H": [1.09, 1.09, 1.09], "C": [1.53]}, "height_over_the_clean_face's_outermost_heavy_atom_ang": 4.6, "binding_energy_eV": {"r²SCAN": 290.28, "HSE06": 290.25, "PBEsol": 290.27}, "shifts": [{"from": "free Zr(NEtMe)4's C bonded to 3 H and C", "eV": {"r²SCAN": 0.19, "HSE06": 0.15, "PBEsol": 0.18}, "initial-state_part_in_r²SCAN_eV": 1.29, "final-state_part_in_r²SCAN_eV": -1.1}], "in_r²SCAN": {"bader_charge_without_and_with_the_hole_e": [-0.02, -1.12], "species'_gain_of_bader_electrons_with_the_hole": 0.21, "range_of_the_like_atoms'_initial-state_shifts_from_this_one_eV": [-0.04, 0.19], "correction_for_the_hole's_images_already_included_eV": 1.84}}, {"line": "Si 2p3/2", "atom": "Si8", "which_is": "surface Si bonded to 3 Si, and to Zr of the species", "atoms_like_it_with_itself": 2, "bond_lengths_ang": {"Si": [2.36, 2.38, 2.39], "species Zr": [3.21]}, "height_over_the_clean_face's_outermost_heavy_atom_ang": -0.1, "binding_energy_eV": {"r²SCAN": 103.43, "HSE06": 103.5, "PBEsol": 103.66}, "shifts": [{"from": "the substrate's own line", "eV": {"r²SCAN": -0.81, "HSE06": -0.79, "PBEsol": -0.68}, "initial-state_part_in_r²SCAN_eV": -0.8, "final-state_part_in_r²SCAN_eV": -0.01}], "in_r²SCAN": {"bader_charge_without_and_with_the_hole_e": [-0.04, -1.27], "correction_for_the_hole's_images_already_included_eV": 1.35}}, {"line": "Si 2p3/2", "atom": "Si9", "which_is": "surface Si bonded to 3 Si, and to N of the species", "atoms_like_it_with_itself": 2, "bond_lengths_ang": {"Si": [2.35, 2.37, 2.38], "species N": [1.85]}, "height_over_the_clean_face's_outermost_heavy_atom_ang": -0.4, "binding_energy_eV": {"r²SCAN": 104.68, "HSE06": 104.75, "PBEsol": 104.74}, "shifts": [{"from": "the substrate's own line", "eV": {"r²SCAN": 0.44, "HSE06": 0.46, "PBEsol": 0.4}, "initial-state_part_in_r²SCAN_eV": 0.29, "final-state_part_in_r²SCAN_eV": 0.15}], "in_r²SCAN": {"bader_charge_without_and_with_the_hole_e": [0.42, -0.49], "range_of_the_like_atoms'_initial-state_shifts_from_this_one_eV": [0.0, 0.07], "correction_for_the_hole's_images_already_included_eV": 1.35}}], "agreement_of_the_functionals": {"shifts_whose_sign_they_agree_on": 7, "shifts_whose_sign_they_disagree_on": 0, "other_shifts_within_0.1_eV_of_zero_in_one_or_more": 2, "their_mean_span": "0.08 eV, or 17% of the shifts' mean size"}, "clean_face's_top_atoms'_binding_energies_in_r²SCAN_eV": ["Si bonded to 3 Si, 0.0 Å deep: 103.74", "Si bonded to 4 Si, 1.5 Å deep: 104.27", "Si bonded to 3 Si, 0.7 Å deep: 104.46"], "structure": {"about": "In Å, with z along the outward normal. The atoms with lines are numbered, and the rest of the species and the slab's nearest atoms follow.", "cell_ang": [[15.375, 0.0, 0.0], [0.0, 15.375, 0.0], [0.0, 0.0, 26.0]], "atoms": ["Zr1 0.00 0.00 0.00", "N2 1.78 1.51 -0.66", "C3 1.59 -2.19 1.55", "C4 1.50 2.98 -0.64", "N5 -1.14 1.12 1.30", "C6 1.41 -0.14 2.79", "C7 1.05 -3.11 2.65", "Si8 1.95 -1.46 -2.09", "Si9 1.95 0.90 -2.40", "C -3.70 -2.79 0.17", "C -2.66 -1.68 0.24", "N -1.46 -1.85 -0.64", "C -0.95 -3.23 -0.54", "H -4.00 -3.01 -0.85", "H -3.34 -3.72 0.62", "H -4.59 -2.48 0.72", "H -2.30 -1.60 1.27", "H -3.12 -0.72 -0.02", "H 0.01 -3.31 -1.05", "H -0.81 -3.51 0.51", "H -1.64 -3.95 -1.00", "C -3.10 0.73 2.83", "C -1.59 0.68 2.62", "C -1.67 2.46 1.01", "H -3.63 0.19 2.04", "H -3.48 1.75 2.86", "H -3.35 0.26 3.79", "H -1.12 1.32 3.39", "H -1.22 -0.33 2.79", "H -2.74 2.43 0.77", "H -1.17 2.91 0.16", "H -1.53 3.12 1.88", "N 1.02 -0.84 1.57", "H -0.05 -3.11 2.64", "H 1.37 -2.80 3.64", "H 1.39 -4.13 2.48", "H 2.68 -2.12 1.64", "H 1.40 -2.63 0.57", "H 1.11 0.91 2.74", "H 2.50 -0.19 2.92", "H 0.95 -0.57 3.68", "C 1.48 3.59 0.75", "C 3.02 1.23 0.09", "H 1.05 4.59 0.69", "H 2.48 3.69 1.17", "H 0.87 3.00 1.44", "H 2.26 3.49 -1.25", "H 0.54 3.14 -1.14", "H 3.84 1.86 -0.27", "H 3.30 0.18 -0.04", "H 2.88 1.42 1.16", "Si -1.71 -1.28 -2.38", "Si 0.06 1.61 -3.59", "Si 0.19 -1.96 -3.58", "Si 3.92 1.66 -3.48", "Si 3.91 -1.94 -3.37", "Si -3.68 -1.99 -3.50", "Si -1.73 1.11 -2.15", "Si -5.68 -1.06 -2.71", "Si 5.91 0.72 -2.70", "Si 0.12 -0.18 -5.08", "Si 3.93 -0.21 -4.96", "Si 2.04 6.58 -2.73", "Si -1.80 8.45 -2.72", "Si 0.01 5.69 -3.46"]}, "run_times": ["the ground state of a slab in VASP, in PBEsol and then r²SCAN, with its answer to a field (193 atoms): 1,204 s on 32 vCPUs (Intel Xeon).", "the ground state of a slab in VASP, in PBEsol and then r²SCAN and then HSE06 (193 atoms): 2,733 s on 16 vCPUs (Intel Xeon).", "a core hole of a slab in VASP, in PBEsol and then r²SCAN, 9 runs (193 atoms): 451 to 952 s each on 32 vCPUs (AMD EPYC, Intel Xeon).", "a core hole of a slab in VASP, in PBEsol and then r²SCAN and then HSE06, 9 runs (193 atoms): 1,761 to 5,247 s each on 16 vCPUs (AMD EPYC, Intel Xeon)."]}